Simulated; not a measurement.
{"formula": "C8H2O4Br4", "space_group": "C2/m", "property": "relaxed structure and formation energy", "method": {"name": "r²SCAN+rVV10", "program": "dft", "known_error": "On molecular and organic crystals with hydrogen in our tests, none with a Hubbard U, it put 14 formation energies 0.1 eV per atom below their measured enthalpies, and made volumes 5% too small, on average. Its competing phases and elements may have used any of our builds. Put on one zero, their energies agreed within 0.13 meV per atom in nine of ten, but about one magnetic run in fifty ended in another state."}, "notes": ["The hull is built from a list of measured and predicted phases of these elements, in the same method. Most of those were relaxed by a learned potential and then loosely by DFT, which in a few left the potential's cell as it was.", "The cohesive energy is relative to free atoms, and not to free molecules.", "A label such as C1 counts that element's sites, in the structure's order.", "The formation energy is relative to graphite, H₂ molecules, O₂ molecules and solid Br₂.", "Our list of phases has no other structure of this formula, so none was compared.", "In a crystal of molecules, the gap in r²SCAN+rVV10 was typically 35 to 45% narrower than by G₀W₀ in our tests."], "caution": "Some of these results are doubtful; see the notes after them.", "structure": {"cell": {"a": 8.073, "b": 11.233, "c": 6.554, "beta": 100.17}, "sites": [["C", "4i", 0.1306, 0, 0.1692], ["C", "4i", 0.2904, 0, 0.3258], ["C", "8j", 0.0643, 0.1077, 0.0863], ["H", "4i", 0.3925, 0, 0.6076], ["O", "4i", 0.275, 0, 0.5212], ["O", "4i", 0.4237, 0, 0.2617], ["Br", "8j", 0.1464, 0.2493, 0.2198]], "relaxed_in": "r²SCAN+rVV10", "before_relaxation": {"source": "a measured one from the Crystallography Open Database", "space_group": "C2/m", "cell": {"a": 8.03, "b": 10.312, "c": 7.095, "beta": 99.56}, "sites": [["C", "4i", 0.1067, 0, 0.1713], ["C", "4i", 0.2272, 0, 0.3615], ["C", "8j", 0.0527, 0.118, 0.0866], ["H", "4i", 0.2447, 0, 0.6117], ["O", "4i", 0.1663, 0, 0.5195], ["O", "4i", 0.3757, 0, 0.3516], ["Br", "8j", 0.13, 0.2727, 0.2139]]}}, "values": {"formation_energy_eV_per_atom": -0.325, "energy_above_hull_meV_per_atom": 213, "cohesive_energy_eV_per_atom": 4.97, "band_gap_eV": 3.64, "gap_is_direct": false, "least_direct_gap_eV": 3.75, "density_g_per_cm3": 2.73, "volume_Å3_per_atom": 16.25, "magnetic_order": "none", "dimensions_of_bonding": 0, "is_polar": false, "nearest_neighbours_Å": {"H–O": 1.02, "C–O": 1.22, "C–C": 1.39, "C–Br": 1.88}, "neighbours": {"C1": "3 C (2 at 1.39 and 1 at 1.50 Å)", "C2": "2 O at 1.22 and 1.31 Å (125° apart) and 1 C at 1.50 Å", "C3": "2 C at 1.39 Å (120° apart) and 1 Br at 1.88 Å", "H": "1 O at 1.02 Å, facing 1 O at 1.58 Å (O–H···O 179°)", "O1": "1 H at 1.02 Å and 1 C at 1.31 Å", "O2": "1 C at 1.22 Å", "Br": "1 C at 1.88 Å"}, "lowest_mixture_of_other_formulas": [{"formula": "C", "share_of_atoms": 0.352}, {"formula": "CO2", "space_group": "Pa-3", "share_of_atoms": 0.278, "formation_energy_eV_per_atom": -1.384, "structure_is_from": "the Materials Project"}, {"formula": "(H3O)Br", "space_group": "R3m", "share_of_atoms": 0.185, "formation_energy_eV_per_atom": -0.827, "structure_is_from": "the Materials Project"}, {"formula": "Br2", "share_of_atoms": 0.185}], "energy_above_that_mixture_meV_per_atom": 213}, "measured": ["The calculation began from the structure of COD 4509942 (Dey et al., Crystal Growth & Design, 2014, doi:10.1021/cg4014009).", "Measured: volume 16.09 Å³/atom (293 K, diffraction)."], "notes_on_the_results": {"notes": ["DFT reaches this structure both by itself and after a learned potential has taken the relaxation's first steps. No distortion of lower symmetry was looked for, except any that an order of spins or orbitals brings, so the crystal may be unstable against one.", "The crystal's relaxation moved far from the starting structure.", "Its cell's b ends 9% longer than in the measured structure from which it began, which is beyond the usual error.", "The strongest bonds, judged by their lengths, form separate C₈H₂O₄Br₄ groups, and the shortest contact between those is H–O at 1.58 Å. Between atoms other than H it is O–O at 2.59 Å.", "No moments survive from a start with parallel spins.", "The band gap is indirect, from the zone-boundary point k = (0, 1, 0) to the zone-boundary point k = (0.5, 0.5, −0.5). The least direct gap lies at the zone-boundary point k = (0, 1, 0). Here k is in the reciprocal axes of the conventional cell."]}, "run_times": {"relaxation_and_ground_state": ["The learned potential PET-MAD, first guess at the structure, which DFT may not use (18 atoms): 22 s on 4 vCPUs (AMD EPYC).", "r²SCAN+rVV10 single point, 2 runs (18 atoms, 36 k-points, spin-polarised): 7 to 8 s each on 16 vCPUs (AMD EPYC).", "r²SCAN+rVV10 relaxation, 5 runs (18 atoms): from 5 s (36 k-points, 2 steps) to 23 s (36 k-points, 17 steps) on 16 vCPUs (AMD EPYC), summing to 66 s.", "r²SCAN+rVV10 single point with band energies, 3 runs (18 atoms, 36 k-points): from 5 s (bands at 15 k-points) to 9 s (bands at 57 k-points) on 16 vCPUs (AMD EPYC), summing to 23 s.", "Together these used 29 vCPU-minutes."]}}